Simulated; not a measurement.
{"formula": "YB2C", "space_group": "Pbam", "property": "plasma frequency and Fermi velocity", "method": {"name": "r²SCAN", "program": "The DFT code and BoltzTraP2 26.3.1", "known_error": "In our tests on 28 metals, its plasma frequencies missed the measured ones by 13% in the median and were mostly too high, most of all in the magnets Fe and FeSn, at 1.7 and 2.6 times the measured."}, "notes": ["BoltzTraP2 interpolated the bands from 1365 irreducible k-points. The sums over the Fermi surface are at 300 K, without spin–orbit coupling. The plasma frequency is Drude's, unscreened. All electrons are taken to have one mean free path λ, which isn't calculated. Correlations that make electrons heavier are left out."], "structure": {"cell": {"a": 6.732, "b": 6.838, "c": 3.74}, "sites": [["Y", "4g", 0.1881, 0.1931, 0], ["B", "4h", 0.097, 0.9054, 0.5], ["B", "4h", 0.1521, 0.4671, 0.5], ["C", "4h", 0.0417, 0.6773, 0.5]], "relaxed_in": "r²SCAN", "starting_structure": "a calculated one from the Materials Cloud three-dimensional crystals database, as copied in the data set Massive Atomic Diversity"}, "values": {"plasma_frequency_eV": 3.72, "rms_fermi_velocity_1e5_m_per_s": 5.2, "resistivity_times_mean_free_path_1e-16_ohm_m2": 20.2, "lowest_plasma_frequency_eV": 3.19, "highest_plasma_frequency_eV": 4.41, "resistivity_times_mean_free_path_along_best_axis_1e-16_ohm_m2": 14.7, "resistivity_times_mean_free_path_along_worst_axis_1e-16_ohm_m2": 29.1}, "ground_state": {"method": "r²SCAN", "program": "dft", "energy_above_hull_meV_per_atom": 0, "magnetic_order": "none"}, "notes_on_the_results": {"notes": ["The plasma frequency is 4.41 eV along c, 3.44 along a and 3.19 along b, with a root mean square of 3.72.", "The resistivity times λ is 14.7 × 10⁻¹⁶ Ω m² along c, 21.6 along a and 29.1 along b, with a harmonic mean of 20.2."]}, "run_times": {"this_property": ["r²SCAN single point with band energies, 7 runs (16 atoms, 270 k-points): from 5 s (bands at 81 k-points) to 28 s (bands at 1,365 k-points) on 16 vCPUs (AMD EPYC), summing to 81 s.", "BoltzTraP2, band interpolation and Boltzmann transport, 4 runs (16 atoms): from 4 s (4 bands, 81 irreducible k-points) to 11 s (5 bands, 1,365 irreducible k-points) on 4 vCPUs, summing to 26 s.", "Together these used 23 vCPU-minutes."]}}